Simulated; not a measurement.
{"formula": "MgTi2O5", "space_group": "Cmc2_1", "property": "band gap under pressure", "method": {"name": "r²SCAN, from cells of slightly less and more volume with the shape and atoms relaxed, at 0 K", "program": "dft", "known_error": "In our tests of r²SCAN on nine mostly stiff crystals without moments, the gap's dE/d ln V was on average 1.0 eV from the measured one and its dE/dP 7 meV per GPa, though a soft crystal's error per GPa can be many times that."}, "notes": ["The remaining notes are on the crystal's structure and ground state.", "In a wide-gap oxide of Ti, V, Nb, Ta, Mo or W, the gap in r²SCAN is typically 0 to 15% below the measured edge of absorption, by our tests."], "caution": "Some of these results are doubtful; see the notes after them.", "values": {"gap_slope_with_pressure_meV_per_GPa": 6.0, "gap_slope_with_log_volume_eV": -1.05, "least_direct_gap_slope_with_log_volume_eV": -0.6, "hydrostatic_bulk_modulus_GPa": 174}, "measured": ["Measured on MgTi2O5 (Cmcm): bulk modulus 167 GPa (single crystal, high-pressure single-crystal X-ray diffraction to 8 GPa).", "Measured on MgTi2O5 (karrooite, pseudobrookite type, Cmcm): bulk modulus 165 GPa (ordered cations, isothermal, K' fixed at 4, high-pressure X-ray diffraction)."], "structure": {"cell": {"a": 3.742, "b": 9.848, "c": 9.85}, "sites": [["Mg", "4a", 0, 0.1438, 0], ["Ti", "4a", 0, 0.1348, 0.3787], ["Ti", "4a", 0, 0.1852, 0.6824], ["O", "4a", 0, 0.043, 0.8141], ["O", "4a", 0, 0.0482, 0.5527], ["O", "4a", 0, 0.2539, 0.1974], ["O", "4a", 0, 0.2935, 0.5129], ["O", "4a", 0, 0.3186, 0.8549]], "relaxed_in": "r²SCAN", "starting_structure": "a calculated one from the Materials Project"}, "ground_state": {"method": "r²SCAN", "program": "dft", "energy_above_hull_meV_per_atom": 23, "band_gap_eV": 3.25, "magnetic_order": "none"}, "notes_on_the_results": {"notes": ["With 2% less and more volume (steps of 0.02 in ln V), and the shape and atoms relaxed, the pressure changes by +3.62 and −3.34 GPa, which is a bulk modulus of 174 GPa. Each 1% of volume changes a by 0.19%, b by 0.43% and c by 0.38%.", "The r²SCAN gap changes by +20 meV when squeezed and by −22 meV when stretched, so dE/d ln V is −1.05 eV and dE/dP is 6.0 meV per GPa.", "The least direct gap changes by +12 meV when squeezed and by −12 meV when stretched, so its dE/d ln V is −0.60 eV and its dE/dP is 3.4 meV per GPa.", "A slope of under 1 eV in the volume is within the method's error, so even its sign is unsure.", "The remaining notes are on the crystal's structure and ground state.", "The crystal lies 23 meV per atom above another structure of this formula, one from the Materials Project in space group Cmcm."]}, "run_times": {"this_property": ["r²SCAN relaxation in a fixed cell, 6 runs (16 atoms, 240 k-points): from 17 s (2 steps) to 36 s (7 steps) on 16 vCPUs (AMD EPYC), summing to 2.7 min.", "r²SCAN single point with band energies, 3 runs (16 atoms, 48 k-points): from 19 s (bands at 30 k-points) to 22 s (bands at 46 k-points) on 4 vCPUs (AMD EPYC), summing to 63 s.", "Together these used 47 vCPU-minutes."]}}